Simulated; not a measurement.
{"formula": "Ni8Ru", "space_group": "I4/mmm", "property": "magnetic ground state among collinear orders", "method": {"name": "r²SCAN", "program": "dft", "known_error": "On metals of V to Ni other than oxides and halides in our tests, it told rightly whether a magnet has a net moment or is an antiferromagnet in 82 of 96, made strong magnets' net moments 14% too large on average, and gave moments to 13 of 22 that have no magnetic order. Its competing phases and elements may have used any of our builds. Put on one zero, their energies agreed within 0.13 meV per atom in nine of ten, but about one magnetic run in fifty ended in another state."}, "notes": ["The moments are spins alone, and a site's is that within a sphere whose radius is about 0.4 of its atom's shortest bond.", "A label such as Ni1 counts that element's sites, in the structure's order.", "Moments that are too large can reverse the polarisation's sign, as they do in iron.", "In our tests r²SCAN made most magnetic metals' net moments too large, a few by over half. A weak moment can be several times too large, and even a large one may not be real."], "caution": "Some of these results are doubtful; see the notes after them.", "structure": {"cell": {"a": 7.476, "c": 3.541}, "sites": [["Ni", "8h", 0.3318, 0.3318, 0], ["Ni", "8i", 0.3356, 0, 0], ["Ru", "2a", 0, 0, 0]], "relaxed_in": "r²SCAN", "starting_structure": "a calculated one from the Alexandria database"}, "values": {"magnetic_order": "ferromagnetic", "kind_of_order_is_decided_in_this_method": true, "net_moment_μB_per_formula_unit": 7.81, "magnetisation_T": 0.92, "site_moments_μB": {"Ni1": 0.84, "Ni2": 0.85, "Ru": 1.55}, "spin_polarisation_at_fermi_level_percent": -55, "list_of_orders": [{"order": "parallel spins", "energy_meV_per_magnetic_atom": 0}, {"order": "spins opposed in half of the Ni2–Ni2 pairs at 2.46 Å and 1/4 of the Ni1–Ni1 pairs at 2.47 Å", "energy_meV_per_magnetic_atom": 32}, {"order": "spins opposed in none of the Ni2–Ni2 pairs at 2.46 Å and all of the Ni1–Ni1 pairs at 2.47 Å (0.4 to 0.7 μB on Ni)", "energy_meV_per_magnetic_atom": 79}]}, "ground_state": {"method": "r²SCAN", "program": "dft", "energy_above_hull_meV_per_atom": 35}, "notes_on_the_results": {"notes": ["By their coarse meshes of k-points, the list's energies can be several meV off.", "The polarisation is averaged over about 0.1 eV, and is negative since it favours the minority spin.", "This is the lowest state found from 11 collinear starts. The list's distances and energies, per Ni or Ru atom, are from rougher runs with fewer k-points, on the structure relaxed from parallel spins. With the two compared states relaxed and with the full k-points, the best other state of short period (spins opposed in none of the Ni2–Ni2 pairs at 2.46 Å and all of Ni1–Ni1 at 2.47 Å) lies 79 meV per Ni or Ru atom higher. An order that turns over less often, as with two layers up and two down, or unevenly, as with one spin in four, lies closer to parallel spins, at +31 meV per Ni or Ru atom with the full k-points, but isn't counted as the best other state. The list leaves out further states, from +89 up.", "The ground state leaves out spin–orbit coupling, which is strong on Ru, and can change or remove the moments, and with them the order and any gap."]}}